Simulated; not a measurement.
{"formula": "Y3Ni2Si3", "space_group": "Cmcm", "property": "plasma frequency and Fermi velocity", "method": {"name": "r²SCAN", "program": "The DFT code and BoltzTraP2 26.3.1", "known_error": "In our tests on 28 metals, its plasma frequencies missed the measured ones by 13% in the median and were mostly too high, most of all in the magnets Fe and FeSn, at 1.7 and 2.6 times the measured."}, "notes": ["BoltzTraP2 interpolated the bands from 949 irreducible k-points. The sums over the Fermi surface are at 300 K, without spin–orbit coupling. The plasma frequency is Drude's, unscreened. All electrons are taken to have one mean free path λ, which isn't calculated. Correlations that make electrons heavier are left out."], "structure": {"cell": {"a": 4.139, "b": 10.145, "c": 13.885}, "sites": [["Y", "4c", 0, 0.1282, 0.25], ["Y", "8f", 0, 0.4096, 0.109], ["Ni", "8f", 0, 0.2987, 0.596], ["Si", "4c", 0, 0.8261, 0.25], ["Si", "8f", 0, 0.1207, 0.0381]], "relaxed_in": "r²SCAN", "starting_structure": "a calculated one from the Open Quantum Materials Database"}, "values": {"plasma_frequency_eV": 2.58, "rms_fermi_velocity_1e5_m_per_s": 3.84, "resistivity_times_mean_free_path_1e-16_ohm_m2": 29.9, "lowest_plasma_frequency_eV": 2.01, "highest_plasma_frequency_eV": 3.05, "resistivity_times_mean_free_path_along_best_axis_1e-16_ohm_m2": 23.2, "resistivity_times_mean_free_path_along_worst_axis_1e-16_ohm_m2": 45.8}, "ground_state": {"method": "r²SCAN", "program": "dft", "energy_above_hull_meV_per_atom": 11, "magnetic_order": "none"}, "notes_on_the_results": {"notes": ["The plasma frequency is 3.05 eV along a, 2.58 along b and 2.01 along c, with a root mean square of 2.58. On their own k-mesh, these sums have 0.32 states per eV and atom at the Fermi level.", "The resistivity times λ is 23.2 × 10⁻¹⁶ Ω m² along a, 28.2 along b and 45.8 along c, with a harmonic mean of 29.9."]}, "run_times": {"this_property": ["r²SCAN single point with band energies, 7 runs (16 atoms, 160 k-points): from 12 s (bands at 60 k-points) to 49 s (bands at 949 k-points) on 16 vCPUs (AMD EPYC), summing to 3.7 min.", "BoltzTraP2, band interpolation and Boltzmann transport, 4 runs (16 atoms): from 3 s (9 bands, 60 irreducible k-points) to 7 s (11 bands, 949 irreducible k-points) on 4 vCPUs (AMD EPYC), summing to 17 s.", "Together these used 60 vCPU-minutes."]}}